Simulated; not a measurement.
{"formula": "LuCuSn", "space_group": "P6_3mc", "property": "Seebeck coefficient against doping and temperature", "of": {"carriers": "holes"}, "method": {"name": "Boltzmann equation at a constant relaxation time, on r²SCAN's bands with spin–orbit coupling", "program": "The DFT code and BoltzTraP2 26.3.1", "known_error": "In our tests on six undoped semimetals at 300 K, it had the wrong sign in four, and missed the measured coefficients by 9 to 177 μV/K. In later tests with the DFT code on ScAs and WSi₂, whose bands overlap by over 1 eV, it had the right signs, and missed their small coefficients by up to 7 μV/K. Our only test on a doped crystal whose bands overlap by over 0.1 eV in r²SCAN was Cu₃SbSe₄, which is really a semiconductor, and there it missed measured coefficients by up to 340 μV/K."}, "notes": ["Each mass is that of one parabolic band with as many holes and the same conductivity or Seebeck coefficient. Those are of the holes alone, and count the undoped crystal's own among them.", "The values without an axis are for grains of all orientations side by side.", "While one sign of carrier conducts, the coefficient depends on how the relaxation time changes with energy, and not on its length. The second set of values has scattering in proportion to the density of states, which in doped crystals missed measurements by more, nearly always falling short, and sometimes had the wrong sign. Among undoped semimetals it had the measured sign in CoSi, NbP, NbAs, TaAs and ScAs, but on r²SCAN's bands not in Fe₂VAl.", "Doping only moves the Fermi level in the static crystal's bands, which is crude at 10²¹ per cm³. Phonon drag and polarons are left out, and whether the crystal can be so doped or so heated isn't calculated.", "The remaining notes are on the crystal's structure and ground state.", "A real form can lie above another if it is made at high pressure or temperature. DFT can also misrank two forms, as r²SCAN puts rutile above anatase, and hcp Co above bcc."], "caution": "Some of these results are doubtful; see the notes after them.", "values": {"net_doping_per_cm3": [1e+18, 1e+19, 1e+20, 1e+21], "seebeck_coefficient_microvolt_per_K": {"300 K": [-11, -11, -11, -7], "600 K": [-22, -22, -22, -9], "900 K": [-29, -29, -28, -8]}, "seebeck_coefficient_with_scattering_by_density_of_states_microvolt_per_K": {"300 K": [2, 2, 1, -13], "600 K": [1, 1, 0, -17], "900 K": [-1, -1, -2, -18]}, "seebeck_coefficient_by_axis_microvolt_per_K": {"a": {"300 K": [-11, -11, -12, -11], "600 K": [-22, -22, -23, -16], "900 K": [-31, -31, -31, -17]}, "c": {"300 K": [-10, -10, -9, 7], "600 K": [-17, -17, -16, 19], "900 K": [-20, -19, -16, 30]}}, "conductivity_over_relaxation_time_1e18_per_ohm_m_s": {"300 K": [110, 110, 110, 83], "600 K": [110, 110, 110, 86], "900 K": [110, 110, 110, 92]}, "conductivity_over_relaxation_time_by_axis_1e18_per_ohm_m_s": {"a": {"300 K": [140, 140, 140, 100], "600 K": [140, 140, 140, 110], "900 K": [140, 140, 140, 110]}, "c": {"300 K": [50, 50, 49, 44], "600 K": [51, 50, 50, 48], "900 K": [53, 53, 52, 53]}}, "undoped_seebeck_coefficient_microvolt_per_K": {"300 K": -11, "600 K": -22, "900 K": -29}, "undoped_seebeck_coefficient_with_scattering_by_density_of_states_microvolt_per_K": {"300 K": 2, "600 K": 1, "900 K": -1}, "undoped_seebeck_coefficient_by_axis_microvolt_per_K": {"a": {"300 K": -11, "600 K": -22, "900 K": -31}, "c": {"300 K": -10, "600 K": -17, "900 K": -20}}, "undoped_conductivity_over_relaxation_time_1e18_per_ohm_m_s": {"300 K": 110, "600 K": 110, "900 K": 110}, "undoped_conductivity_over_relaxation_time_by_axis_1e18_per_ohm_m_s": {"a": {"300 K": 140, "600 K": 140, "900 K": 140}, "c": {"300 K": 50, "600 K": 51, "900 K": 53}}, "undoped_carriers_of_each_sign_per_cm3": {"300 K": 6.2e+20, "600 K": 6.4e+20, "900 K": 6.9e+20}, "fermi_level_below_the_valence_band_top_eV": {"300 K": [0.84, 0.85, 0.86, 1.04], "600 K": [0.85, 0.85, 0.87, 1.04], "900 K": [0.86, 0.86, 0.88, 1.04]}, "conductivity_mass_in_electron_masses": {"300 K": [0.28, 0.28, 0.29, 0.4], "600 K": [0.29, 0.29, 0.3, 0.41], "900 K": [0.31, 0.31, 0.32, 0.43]}, "seebeck_mass_in_electron_masses": {"300 K": [0.25, 0.25, 0.24, 0.15], "600 K": [0.24, 0.24, 0.24, 0.25], "900 K": [0.25, 0.25, 0.25, 0.34]}, "overlap_of_these_bands_eV": 1.1}, "structure": {"cell": {"a": 4.457, "c": 7.114}, "sites": [["Lu", "2a", 0, 0, 0], ["Cu", "2b", "1/3", "2/3", 0.1679], ["Sn", "2b", "1/3", "2/3", 0.7689]], "relaxed_in": "r²SCAN", "starting_structure": "a calculated one from the Materials Project"}, "ground_state": {"method": "r²SCAN", "program": "dft", "energy_above_hull_meV_per_atom": 14, "magnetic_order": "none"}, "notes_on_the_results": {"notes": ["The undoped crystal's own electrons and holes change the coefficient by 10 μV/K or more up to 10²¹ per cm³ at 300 K, up to 10²¹ at 600 K and up to 10²¹ at 900 K, and the second set's often at heavier doping and lower temperature too. Those values, of which some even have their sign reversed, hang on the overlap, and on giving electrons and holes the same relaxation time. r²SCAN can close a real gap. HSE06 gives these bands no gap.", "The bands have an overlap of 1.10 eV, against an overlap of 1.06 eV without spin–orbit coupling. A narrow gap or an overlap can change much with the method, and these results with it.", "Within 0.3 eV of their top, the valence bands have maxima at a point near k = (0, 0, 0.12) (2 valleys). Here k is in the reciprocal axes of the conventional cell. Valleys with a barrier of under 15 meV between them count as one.", "BoltzTraP2 interpolated the bands from 743 k-points that symmetry leaves distinct, and misses further points in and around the overlap by about 2 meV.", "If the real crystal has a gap, even HSE06 may leave it too narrow or closed, since the structure was relaxed without one, which can move the bonds that set it.", "The undoped values hang on the overlap, and the coefficient above all on the assumption that electrons and holes have the same relaxation time. At 300 and 600 K the two sets disagree even in its sign, so the bands alone don't settle it.", "No doping that was calculated gives the coefficient the carriers' own sign, so they have no power factor.", "The remaining notes are on the crystal's structure and ground state.", "The crystal lies 14 meV per atom above another structure of this formula, one built by analogy with a form of LuAuSn, in space group F-43m."]}, "run_times": {"this_property": ["r²SCAN+SOC single point with band energies, 4 runs (6 atoms, 486 k-points): from 18 s (bands at 48 k-points) to 61 s (bands at 239 k-points) on 16 vCPUs (AMD EPYC), summing to 2.8 min.", "BoltzTraP2, band interpolation and Boltzmann transport (6 atoms, 22 bands, 743 irreducible k-points): 68 s on 4 vCPUs (AMD EPYC).", "BoltzTraP2, band interpolation and search for valleys (6 atoms, 22 bands, 743 irreducible k-points): 47 s on 4 vCPUs (AMD EPYC).", "Together these used 52 vCPU-minutes."]}}